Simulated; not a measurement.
{"material": "amorphous SiO₂/largely crystalline HfO₂ with an oxide layer of 50% Sr and 50% Y", "family": "dipole layers between amorphous silica and largely crystalline hafnia", "design": {"dopant": "Sr", "codopant": "Y", "share": 50}, "added_cations_1e14_per_cm2": {"Sr": 3.63, "Y": 3.63}, "method": "Learned potentials made this structure. NEP89 quenched the two films, and PET-MAD relaxed them, and then, with every mass set to 25 u, melted the middle of the stack at 5000 K, held it at 3200 K for 4.5 ps, cooled it to 1400 K in 9 ps and then to 100 K, and relaxed it. r²SCAN at 500 eV (PAW, Γ point, dipole correction) then relaxed it for up to 12 steps, towards 0.12 eV/Å. Atoms tagged 0 stayed where the potentials put them, and those tagged 2 moved as one body. The undoped stacks' and crystalline oxides' values were calculated beforehand in the DFT code, with the same PAW files. A threshold shift is the vacuum step of a blank, which is the same stack with a layer of HfO₂, less this stack's.", "check_against_measurements": "This method missed its check: for six elements, differences between mean shifts were 0.32 V off, where 0.25 was allowed and predicting no change gives 0.44. That supports a large change's direction, and not its size. The other quantities are unchecked. Measured with Sr alone, in other stacks: the most negative of five caps of unknown dose (Kirsch et al., Applied Physics Letters, 2008), whose shifts were 0.25 to 0.6 V in size (Sivasubramani et al., VLSI Symposium 2007). Measured with Y alone, in other stacks: −0.14 V for 0.1 nm of its oxide, and −0.22 V for 0.7 nm (Zheng et al., IEEE Transactions on Electron Devices, 2022).", "limits": "There is no silicon channel, gate metal or fixed charge, and the layer was put at the interface by hand. The potentials have no explicit long-range electrostatics. PET-MAD's energies favour large dipoles more than r²SCAN's do, so it probably exaggerates differences between layers. The slab's free faces can set its gap. The melt's height is fixed by an assumed volume for each oxide, which the added thickness mostly repeats.", "note": "This is one small glass. Its step scatters from glass to glass by 0.6 to 1.2 V, depending on the layer, so only the mean of many is a prediction. A state's shares are as the DFT code divides it among the atoms, and another division would give other shares.", "zero_of_the_shifts": "The blank only adds HfO₂ to HfO₂, which should shift nothing, yet its vacuum step lies 0.26 ± 0.05 V from that of the stack with no layer, for an unknown cause. So the zero of these shifts is unsure by about that much, and those from the blank were mostly more negative than the measured ones.", "threshold_shift_of_all_cells_V": {"mean": -0.611, "standard_error": 0.078, "cells": 128, "mean_from_the_stack_with_no_layer": -0.346}, "r2SCAN": {"vacuum_step_hafnia_less_silica_eV": -0.171, "slab_gap_eV": 3.743, "highest_filled_state_shares": {"O": 0.95, "Si": 0.0, "Hf": 0.05, "Y": 0.0, "Sr": 0.0}, "lowest_empty_state_shares": {"O": 0.6, "Si": 0.1, "Hf": 0.03, "Y": 0.21, "Sr": 0.06}, "threshold_shift_V": -1.531, "largest_force_left_eV_per_angstrom": 0.119, "dopants": {"Sr": {"effective_coordination_number": 5.29, "oxygen_bond_angstrom": 2.501, "share_of_its_oxygens_on_Si": 0.28, "share_of_its_oxygens_on_Hf": 0.72}, "Y": {"effective_coordination_number": 4.81, "oxygen_bond_angstrom": 2.2, "share_of_its_oxygens_on_Si": 0.63, "share_of_its_oxygens_on_Hf": 0.47}}, "Si_O_Si_bridges": 42, "oxygens_on_one_Si": 12, "O_O_bonds": 0}, "structure_from_the_learned_potentials": {"cell_angstrom": [10.5, 10.5, 29.0], "elements": "O O O O O Si Si Si Si O Si Si O O O O O O O O Si Si O O Si Si O O O O Si O O Si Si O O Si O O Si Si Si Si O Si O O O O O O Si Si O O O Si O O O O O Si O O O O O Si O O Hf O Hf Hf Hf Hf O O O O O O O O O O O Hf O O O O O O O O O O O O O O Hf Hf Hf O O O O O Hf Hf Hf O O O O O Hf Hf Hf Hf Hf Hf O Hf O Hf Hf O O O O O Hf Hf O O Hf O O O O O Y O O O Y O Sr O Y Sr O Y O Sr O Sr", "tags": "011010011110010011100101011000111100001111111011100001110000000000111001221111211121211221222121121212211212212121211212122122221122111121222112111111111111111111", "positions_angstrom": [[1.5, 6.109, 8.581], [8.982, 1.125, 14.47], [0.532, 0.901, 12.735], [9.453, 1.032, 5.254], [6.953, 6.298, 9.645], [4.208, 8.184, 6.259], [9.647, 2.476, 6.049], [6.665, 7.779, 10.224], [9.464, 9.112, 10.452], [4.572, 10.404, 11.258], [7.928, 5.026, 9.385], [3.072, 6.487, 8.447], [7.533, 4.379, 7.95], [8.044, 8.391, 10.835], [8.498, 3.562, 5.635], [2.8, 2.696, 7.573], [2.041, 1.468, 9.78], [2.275, 9.486, 12.285], [0.48, 8.998, 14.259], [9.347, 2.106, 7.612], [7.524, 4.675, 6.364], [10.09, 4.479, 14.485], [7.769, 8.031, 7.692], [4.149, 3.726, 14.035], [6.704, 9.218, 7.722], [0.025, 6.686, 8.876], [5.644, 7.526, 11.484], [3.265, 4.152, 5.488], [8.193, 6.123, 5.979], [9.105, 8.671, 5.452], [5.372, 4.26, 13.136], [4.533, 9.652, 13.851], [9.254, 0.049, 9.712], [7.32, 2.616, 11.408], [9.963, 10.041, 5.765], [0.976, 9.902, 5.246], [5.645, 8.907, 6.537], [2.952, 1.328, 8.437], [6.584, 1.489, 10.472], [6.424, 3.056, 12.714], [4.31, 6.462, 11.495], [0.813, 9.781, 12.907], [9.716, 1.782, 13.236], [3.687, 10.264, 12.625], [0.042, 3.171, 13.555], [2.338, 2.895, 6.016], [8.717, 2.01, 11.973], [3.597, 6.589, 10.032], [9.486, 5.546, 9.39], [3.351, 7.867, 7.612], [0.69, 3.065, 5.884], [9.98, 10.101, 7.387], [4.397, 5.188, 6.127], [4.973, 1.168, 10.274], [6.034, 8.854, 9.187], [4.918, 4.965, 11.719], [5.934, 4.643, 5.924], [2.359, 10.478, 5.861], [3.961, 5.355, 7.695], [3.424, 9.337, 5.439], [2.252, 0.192, 7.493], [2.692, 1.472, 5.266], [4.458, 0.77, 8.701], [8.807, 7.499, 6.585], [10.143, 7.243, 7.449], [4.354, 6.725, 5.512], [10.46, 8.002, 9.821], [8.858, 3.946, 15.511], [7.709, 3.916, 10.52], [9.003, 0.622, 8.169], [7.481, 0.161, 7.739], [10.076, 9.198, 11.962], [3.946, 5.07, 23.326], [5.096, 3.319, 23.75], [8.29, 8.587, 19.66], [5.586, 3.324, 18.323], [7.232, 5.22, 15.875], [0.347, 10.351, 18.384], [10.346, 3.329, 23.754], [1.508, 10.339, 20.106], [4.456, 1.586, 17.816], [6.201, 5.391, 14.053], [2.654, 3.327, 23.701], [4.592, 5.104, 17.789], [5.417, 5.071, 21.936], [9.265, 3.482, 19.458], [9.273, 9.03, 17.539], [5.416, 8.572, 21.934], [10.343, 10.328, 23.749], [7.643, 8.584, 16.328], [7.901, 10.326, 23.7], [7.943, 8.576, 21.742], [5.417, 1.574, 21.931], [6.303, 3.327, 16.237], [2.651, 10.324, 23.697], [9.385, 10.319, 19.865], [9.262, 6.812, 19.402], [2.695, 1.579, 21.742], [1.683, 1.332, 17.967], [2.694, 8.578, 21.737], [6.915, 1.648, 18.286], [5.093, 10.323, 23.747], [5.091, 6.821, 23.749], [6.869, 8.496, 18.228], [5.492, 6.871, 18.393], [1.282, 10.329, 22.224], [5.546, 10.346, 18.425], [7.944, 5.075, 21.745], [10.342, 6.825, 23.75], [4.028, 10.391, 19.78], [7.9, 6.829, 23.7], [4.06, 3.347, 19.651], [6.535, 3.323, 22.224], [8.35, 1.655, 19.644], [1.285, 3.329, 22.226], [6.028, 7.079, 16.156], [6.749, 6.784, 20.094], [7.946, 1.578, 21.743], [6.809, 10.284, 20.061], [7.903, 3.326, 23.701], [2.821, 5.1, 19.588], [3.944, 8.572, 23.323], [9.194, 8.576, 23.328], [8.183, 5.14, 19.719], [6.531, 6.822, 22.225], [9.197, 5.075, 23.329], [2.65, 6.828, 23.693], [3.949, 1.572, 23.325], [1.596, 6.845, 20.111], [2.894, 1.625, 19.562], [6.532, 10.324, 22.224], [0.166, 8.578, 21.938], [1.591, 3.318, 20.061], [6.757, 3.451, 20.064], [1.567, 8.782, 18.022], [4.054, 6.784, 19.769], [9.198, 1.578, 23.329], [2.85, 8.54, 19.576], [0.167, 1.581, 21.938], [2.695, 5.073, 21.74], [1.28, 6.827, 22.221], [0.805, 4.91, 15.437], [1.919, 5.2, 17.857], [0.166, 5.077, 21.936], [6.548, 10.377, 16.363], [4.394, 8.597, 18.05], [2.336, 2.412, 11.637], [9.46, 1.379, 17.793], [8.682, 6.782, 15.868], [9.559, 5.587, 13.457], [5.518, 7.755, 13.921], [7.166, 5.204, 17.944], [4.591, 1.445, 15.181], [7.514, 8.575, 14.268], [9.354, 7.658, 13.69], [3.158, 5.274, 15.704], [4.232, 2.496, 10.773], [7.947, 1.727, 16.244], [3.695, 6.865, 12.922], [0.439, 3.348, 17.7], [3.228, 1.22, 13.159], [0.237, 6.918, 17.447]]}, "structure_after_r2SCAN": {"cell_angstrom": [10.5, 10.5, 29.0], "elements": "O O O O O Si Si Si Si O Si Si O O O O O O O O Si Si O O Si Si O O O O Si O O Si Si O O Si O O Si Si Si Si O Si O O O O O O Si Si O O O Si O O O O O Si O O O O O Si O O Hf O Hf Hf Hf Hf O O O O O O O O O O O Hf O O O O O O O O O O O O O O Hf Hf Hf O O O O O Hf Hf Hf O O O O O Hf Hf Hf Hf Hf Hf O Hf O Hf Hf O O O O O Hf Hf O O Hf O O O O O Y O O O Y O Sr O Y Sr O Y O Sr O Sr", "tags": "011010011110010011100101011000111100001111111011100001110000000000111001221111211121211221222121121212211212212121211212122122221122111121222112111111111111111111", "positions_angstrom": [[1.5, 6.109, 8.581], [9.234, 1.298, 14.385], [0.639, 1.026, 12.582], [9.453, 1.032, 5.254], [6.982, 6.325, 9.618], [4.208, 8.184, 6.259], [9.647, 2.476, 6.049], [6.727, 7.811, 10.186], [9.516, 9.161, 10.388], [4.668, 10.515, 11.242], [7.954, 5.055, 9.364], [3.072, 6.487, 8.447], [7.533, 4.379, 7.95], [8.117, 8.407, 10.791], [8.498, 3.562, 5.635], [2.8, 2.696, 7.573], [2.05, 1.486, 9.772], [2.344, 9.598, 12.166], [0.55, 9.101, 14.13], [9.347, 2.106, 7.612], [7.524, 4.675, 6.364], [10.165, 4.733, 14.018], [7.769, 8.031, 7.692], [4.207, 3.937, 13.82], [6.704, 9.218, 7.722], [0.04, 6.704, 8.872], [5.661, 7.613, 11.399], [3.265, 4.152, 5.488], [8.193, 6.123, 5.979], [9.105, 8.671, 5.452], [5.467, 4.432, 12.965], [4.482, 9.844, 13.82], [9.27, 0.101, 9.695], [7.36, 2.655, 11.344], [9.963, 10.041, 5.765], [0.976, 9.902, 5.246], [5.645, 8.907, 6.537], [2.952, 1.328, 8.437], [6.611, 1.575, 10.378], [6.484, 3.159, 12.643], [4.343, 6.544, 11.426], [0.898, 9.912, 12.8], [9.828, 1.901, 13.06], [3.702, 10.43, 12.548], [0.092, 3.362, 13.158], [2.338, 2.895, 6.016], [8.72, 1.966, 11.875], [3.572, 6.658, 10.004], [9.509, 5.564, 9.374], [3.351, 7.867, 7.612], [0.69, 3.065, 5.884], [9.98, 10.101, 7.387], [4.397, 5.188, 6.127], [5.003, 1.257, 10.221], [6.056, 8.882, 9.181], [4.997, 5.064, 11.526], [5.934, 4.643, 5.924], [2.359, 10.478, 5.861], [3.961, 5.355, 7.695], [3.424, 9.337, 5.439], [2.252, 0.192, 7.493], [2.692, 1.472, 5.266], [4.458, 0.77, 8.701], [8.807, 7.499, 6.585], [10.143, 7.243, 7.449], [4.354, 6.725, 5.512], [10.508, 8.037, 9.783], [8.955, 4.312, 15.104], [7.788, 3.961, 10.505], [9.003, 0.622, 8.169], [7.481, 0.161, 7.739], [10.173, 9.355, 11.84], [4.08, 5.669, 22.866], [5.23, 3.918, 23.291], [8.431, 9.172, 19.219], [5.707, 3.887, 17.948], [7.355, 5.648, 15.538], [0.489, 10.953, 17.924], [10.48, 3.928, 23.295], [1.64, 10.957, 19.638], [4.573, 2.13, 17.454], [6.278, 5.66, 13.752], [2.788, 3.926, 23.242], [4.689, 5.654, 17.386], [5.551, 5.669, 21.477], [9.406, 4.076, 19.002], [9.398, 9.632, 17.056], [5.55, 9.171, 21.475], [10.477, 10.927, 23.29], [7.783, 9.144, 15.905], [8.035, 10.925, 23.24], [8.077, 9.175, 21.283], [5.551, 2.172, 21.472], [6.402, 3.823, 15.88], [2.785, 10.922, 23.238], [9.527, 10.893, 19.417], [9.392, 7.402, 18.898], [2.829, 2.178, 21.283], [1.823, 1.92, 17.482], [2.828, 9.176, 21.278], [7.03, 2.182, 17.898], [5.227, 10.921, 23.288], [5.225, 7.419, 23.29], [7.008, 9.038, 17.781], [5.619, 7.414, 17.977], [1.416, 10.928, 21.765], [5.672, 10.883, 18.045], [8.078, 5.674, 21.285], [10.476, 7.424, 23.291], [4.162, 10.952, 19.372], [8.034, 7.428, 23.241], [4.186, 3.926, 19.246], [6.669, 3.922, 21.765], [8.505, 2.247, 19.214], [1.419, 3.928, 21.767], [6.192, 7.519, 15.788], [6.894, 7.363, 19.646], [8.08, 2.177, 21.284], [6.956, 10.823, 19.626], [8.037, 3.925, 23.242], [2.932, 5.682, 19.113], [4.078, 9.17, 22.863], [9.328, 9.174, 22.868], [8.346, 5.729, 19.288], [6.665, 7.421, 21.766], [9.331, 5.674, 22.869], [2.784, 7.426, 23.234], [4.083, 2.171, 22.866], [1.718, 7.442, 19.633], [3.019, 2.203, 19.11], [6.666, 10.923, 21.765], [0.3, 9.176, 21.478], [1.716, 3.91, 19.578], [6.914, 4.028, 19.633], [1.713, 9.402, 17.562], [4.179, 7.358, 19.337], [9.332, 2.177, 22.87], [2.977, 9.116, 19.126], [0.301, 2.18, 21.479], [2.829, 5.671, 21.281], [1.414, 7.425, 21.762], [0.922, 5.206, 14.883], [2.017, 5.801, 17.373], [0.3, 5.675, 21.476], [6.644, 10.884, 15.942], [4.531, 9.158, 17.622], [2.343, 2.614, 11.526], [9.583, 1.974, 17.385], [8.816, 7.209, 15.492], [9.581, 5.786, 12.966], [5.603, 8.05, 13.704], [7.264, 5.702, 17.56], [4.588, 1.751, 14.989], [7.578, 8.933, 13.854], [9.371, 7.829, 13.4], [3.232, 5.721, 15.208], [4.258, 2.602, 10.655], [8.014, 2.224, 15.885], [3.726, 6.932, 12.848], [0.557, 3.926, 17.227], [3.227, 1.4, 13.005], [0.407, 7.553, 16.953]]}, "run_times": ["melt and quench of 2 cells with the learned potential PET-MAD, 64 runs (162 atoms): 1,998 to 7,492 s each on 4 vCPUs (AMD EPYC, Intel Xeon).", "r²SCAN relaxation, 128 runs (162 atoms): 122 to 1,138 s each on 16 vCPUs (AMD EPYC, Intel Xeon).", "HSE06 single point, 4 runs (162 atoms): 464 to 1,174 s each on 16 vCPUs (AMD EPYC, Intel Xeon)."]}